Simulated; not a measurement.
{"formula": "Mg3TiPt12", "space_group": "P4/mmm", "property": "orbital make-up of the electronic states", "method": {"name": "r²SCAN, with Löwdin's projections of the states", "program": "our DFT code", "known_error": "In our tests on 61 crystals, our DFT code and VASP agreed within 0.05 eV on a centre and 1 point on a share nine times in ten, but another choice of orbitals often changes a share by 10 to 60% of itself, and typically moves a centre by 0.1 eV, or by 0.3 for an early metal's d and 0.7 for a metal's p."}, "notes": ["Our DFT code projects the states on free atoms' orbitals, made orthogonal by Löwdin's method, and our own script averages over energy, so counts and shares are approximate.", "A shell's centre is the mean energy of the middle 80% of its filled states, over all its element's atoms, and its marks are the means around their 10% and 90% points. Its count includes its share of the bonds, so a formally empty shell has one too.", "Energies are from the Fermi level, and states are counted down to −12 eV, or −17 for Ti 3d. A shell may have gaps between its marks, so its centre is a mean and needn't be a level. Weight in a distant band can pull a mark far out, and the centre too.", "Densities of states are of both spins, and are converged to about 5%, except beside narrow peaks and in dips. Those at the Fermi level are averaged over about 0.1 eV, so beside a steep edge they take in its tail.", "The rest of the states lies in shells that aren't named, such as most elements' outer s, or in no orbital, as between the atoms. Most metals' empty p shells aren't projected on, so their neighbours' counts and shares take in part of that weight.", "These states are calculated without spin–orbit coupling, which would split Pt 5d."], "values": {"filled_shells": {"Ti 3d": {"electrons_per_atom": 2.8, "centre_eV": -2.95, "lower_mark_eV": -6.1, "upper_mark_eV": -0.5}, "Pt 5d": {"electrons_per_atom": 9.0, "centre_eV": -3.43, "lower_mark_eV": -5.8, "upper_mark_eV": -1.1}}, "states_at_the_fermi_level_per_eV_per_atom": 0.76, "mean_states_per_eV_per_atom_in_ranges_from_the_fermi_level": {"−1.5 to 0 eV": 0.81, "−0.3 to 0 eV": 0.78, "0 to 0.3 eV": 0.68, "0 to 1.5 eV": 0.4}, "shares_at_the_fermi_level_percent": {"Pt 5d": 80, "Ti 3d": 3, "the rest": 16}, "states_at_the_fermi_level_per_eV_per_atom_of_its_element": {"Ti 3d": 0.42, "Pt 5d": 0.82}}, "structure": {"cell": {"a": 3.924, "c": 15.695}, "sites": [["Mg", "1a", 0, 0, 0], ["Mg", "2g", 0, 0, 0.2495], ["Ti", "1b", 0, 0, 0.5], ["Pt", "1c", 0.5, 0.5, 0], ["Pt", "1d", 0.5, 0.5, 0.5], ["Pt", "2h", 0.5, 0.5, 0.2512], ["Pt", "4i", 0, 0.5, 0.1253], ["Pt", "4i", 0, 0.5, 0.378]], "relaxed_in": "r²SCAN", "starting_structure": "a calculated one from the Alexandria database"}, "ground_state": {"method": "r²SCAN", "program": "our DFT code", "energy_above_hull_meV_per_atom": 3, "magnetic_order": "none"}, "notes_on_the_results": {"notes": ["Within 1.5 eV of the Fermi level the density of states, per eV and atom and averaged over about 0.1 eV, is highest (1.46) at the lower end of that range. Within 1.5 eV of the Fermi level it is lowest (0.12) at +0.80 eV."]}, "run_times": {"this_property": ["Our DFT code, r²SCAN single point with density of states (16 atoms, 243 k-points, 1,445-point k-mesh for the density of states): 18 s on 16 vCPUs (AMD EPYC)."]}}